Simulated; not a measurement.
{"formula": "CaPdF4", "space_group": "I4/mcm", "property": "dielectric response", "method": {"name": "r²SCAN perturbation theory, at 0 K", "program": "dft", "known_error": "In our tests against measurements, in r²SCAN, electronic permittivities under 5, in transition metals' compounds, were typically 10% off (4 crystals), and static ones under 20 were 4% off (85, mostly measured at room temperature)."}, "notes": ["In our tests on crystals that have gaps under 1.5 eV and no Pb or Bi, the electronic permittivity was up to 40% off.", "The indices and the reflectance, at normal incidence, hold well below the gap and above the vibrations, and the polarisability is by Clausius and Mossotti's relation. A single permittivity is a mean over directions, and the single index and the reflectance follow from the mean electronic permittivity. The principal indices are listed lowest first, and the birefringence is their spread.", "Tensors have x along a and y in the plane of a and b, and a Born tensor is that of the atom at its site's listed position, with a row for each direction of the field.", "The listed frequencies are harmonic, at Γ and transverse, with each degenerate set given once. Stability away from Γ wasn't calculated.", "The remaining notes are on the crystal's structure and ground state.", "In our tests on compounds of Rh, Ir, Pd, Pt or Au with oxygen or a halogen, the gap in r²SCAN was typically 30 to 50% narrower than HSE06's, which may itself be too wide."], "caution": "Some of these results are doubtful; see the notes after them.", "values": {"static_permittivity": 6.18, "electronic_permittivity": 2.76, "ionic_permittivity": 3.42, "refractive_index": 1.66, "principal_refractive_indices": [1.636, 1.636, 1.712], "birefringence": 0.077, "reflectance_below_the_gap": 0.062, "electronic_polarisability_Å3_per_formula_unit": 7.11, "static_permittivity_tensor": [[5.94, 0, 0], [0, 5.94, 0], [0, 0, 6.66]], "electronic_permittivity_tensor": [[2.68, 0, 0], [0, 2.68, 0], [0, 0, 2.93]], "born_charges_e": [{"site": "Ca", "mean": 2.59, "tensor": [[2.55, 0, 0], [0, 2.55, 0], [0, 0, 2.66]]}, {"site": "Pd", "mean": 1.86, "tensor": [[1.59, 0.73, 0], [0.73, 1.59, 0], [0, 0, 2.4]]}, {"site": "F", "mean": -1.11, "tensor": [[-1.04, -0.16, -0.4], [-0.16, -1.04, -0.4], [-0.38, -0.38, -1.27]]}], "infrared_active_frequencies_cm-1": [129, 178, 227, 231, 237, 310, 472, 475], "permittivity_that_each_adds": [0.16, 0.67, 0.2, 0.13, 0.76, 0.84, 0.35, 0.31], "other_optical_frequencies_cm-1": [109, 142, 150, 188, 220, 224, 236, 240, 252, 268, 281, 337, 446, 474, 515, 518], "highest_polar_longitudinal_frequency_cm-1": 567}, "structure": {"cell": {"a": 5.529, "c": 10.53}, "sites": [["Ca", "4a", 0, 0, 0.25], ["Pd", "4d", 0, 0.5, 0], ["F", "16l", 0.1766, 0.6766, 0.136]], "relaxed_in": "r²SCAN", "starting_structure": "a calculated one from the Materials Project"}, "ground_state": {"method": "r²SCAN", "program": "dft", "energy_above_hull_meV_per_atom": 8, "magnetic_order": "none"}, "notes_on_the_results": {"notes": ["The least direct gap is only 1.48 eV in r²SCAN, whose gaps are usually too narrow, so the electronic permittivity and the figures that follow from it may be too large. In our tests r²SCAN's ε∞ was 7% above measurement in GaAs, but 29% in Cu₂O, whose band edge has d states.", "Of the 3.42 that the ions add to the mean permittivity, 0.84 comes from the vibration at 310 cm⁻¹ (kinetic energy 74% F and 21% Ca), 0.76 from that at 237 cm⁻¹ (80% Ca and 13% Pd) and 0.67 from that at 178 cm⁻¹ (59% Ca and 31% Pd). The lowest vibration that adds 0.1 or more is at 129 cm⁻¹ (81% Pd and 19% F), and adds 0.16. The polar vibrations' mean frequency, weighted by what each adds and taken over inverse squares, is 235 cm⁻¹.", "The lowest optical vibration's kinetic energy is 64% Pd and 36% F, and the highest one's 100% F.", "The structure's symmetry forbids piezoelectricity.", "The remaining notes are on the crystal's structure and ground state.", "Learned potentials relaxed some other structures of this formula and put them higher, and DFT didn't calculate them, so one may still be lower."]}, "run_times": {"this_property": ["r²SCAN DFPT Γ-point phonons, permittivity and Born charges with their ground state (12 atoms, 147 k-points, 147-point k-mesh for the density and further k-points of its own for the field's response): 25 s on 16 vCPUs (AMD EPYC)."]}}